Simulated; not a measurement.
{"formula": "K3Fe2Br8", "space_group": "P-1", "property": "Bader charges", "method": {"name": "r²SCAN+U+rVV10 (U = 2.5 eV on Fe), with Bader's analysis of the density", "program": "our DFT code", "known_error": "In our tests on over 100 crystals, our DFT code's and VASP's mean charges of an element differed by 0.01 e in the median, and by about 0.3 e at most, in perchlorates, where our DFT code's match a calculation with all the electrons."}, "notes": ["A Bader charge is not an oxidation state: in a salt it's usually smaller, and in an alloy it also counts how the atoms share the space.", "Our own script averages the atoms' charges, and gives any maximum of the density on a bond between two like atoms of a non-metal or metalloid to those atoms.", "Electrons between the atoms, as in an electride, count as an atom's unless the density has a maximum there.", "The remaining notes are on the crystal's structure and ground state.", "r²SCAN+U+rVV10 can choose the wrong magnetic order, or give one to a crystal that really has none.", "With a U, an order of the d orbitals can distort a crystal far more than it really does."], "caution": "The crystal's structure or ground state is in some doubt; see the notes after the results.", "values": {"mean_charges_e": {"K": 0.87, "Fe": 1.34, "Br": -0.66}, "mean_basin_volumes_Å3": {"K": 23.2, "Fe": 13.1, "Br": 41.6}}, "structure": {"cell": {"a": 7.397, "b": 7.417, "c": 9.925, "alpha": 111.57, "beta": 90.21, "gamma": 119.52}, "sites": [["K", "1a", 0, 0, 0], ["K", "2i", 0.2009, 0.4023, 0.6014], ["Fe", "2i", 0.4093, 0.8154, 0.2212], ["Br", "2i", 0.2002, 0.5243, 0.3046], ["Br", "2i", 0.2165, 0.0142, 0.6878], ["Br", "2i", 0.3227, 0.6404, 0.9569], ["Br", "2i", 0.3303, 0.1105, 0.3119]], "relaxed_in": "r²SCAN+U+rVV10 (U = 2.5 eV on Fe)", "starting_structure": "a calculated one from the Alexandria database"}, "ground_state": {"method": "r²SCAN+U+rVV10", "program": "our DFT code", "energy_above_hull_meV_per_atom": 55, "magnetic_order": "antiferromagnetic", "kind_of_order_is_decided_in_this_method": false}, "notes_on_the_results": {"notes": ["The remaining notes are on the crystal's structure and ground state.", "The crystal's relaxation began in space group R-3m with 13 atoms in the primitive cell, and didn't keep that symmetry.", "The magnetic order is undecided, since the lowest states are too close to rank with confidence.", "The ground state's Fermi level lies less than 0.1 eV above a gap of about 1.0 eV, with 2 electrons between them for every 26 atoms, and less than 0.1 eV below a gap of about 1.7 eV, with 2 holes between them for every 26 atoms.", "The crystal comes out as a metal with its U, which suits insulators: a U favours moments, and an order of charges or orbitals that would open a gap can be missed."]}, "run_times": {"this_property": ["Our DFT code, r²SCAN+U+rVV10 single point with Bader charges, with its SCF unconverged (26 atoms, 120 k-points, spin-polarised): 16 min on 16 vCPUs (AMD EPYC).", "Our DFT code, r²SCAN+U+rVV10 single point with Bader charges (26 atoms, 120 k-points, spin-polarised): 29 min on 32 vCPUs (Intel Xeon).", "Together these used 20 vCPU-hours."]}}